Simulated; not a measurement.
{"formula": "Cu2ZnGeSe4", "space_group": "I-4", "property": "relaxed structure and ground state", "method": {"name": "rVV10", "program": "VASP 6.6.1", "in_general": "The crystal is relaxed with density functional theory in VASP, a plane-wave PAW code, using rVV10, a nonlocal van der Waals functional, with spin. DFT starts from a learned potential's guess (PET-MAD or PET-OMat) where that lies near the starting structure, and from the starting structure too where the guess goes far. A few collinear magnetic orders are tried wherever a moment survives, and the relaxation keeps the starting symmetry unless such an order lowers it. All this is at 0 K, for perfectly ordered crystals, without zero-point energy, spin–orbit coupling or a Hubbard U. VASP gives the energies, forces and stresses, and our own optimiser moves the atoms and the cell, with the stress corrected for the finite cutoff."}, "structure": {"cell": {"a": 5.709, "c": 11.332}, "sites": [["Cu", "2a", 0, 0, 0], ["Cu", "2c", 0, 0.5, 0.25], ["Zn", "2b", 0, 0, 0.5], ["Ge", "2d", 0, 0.5, 0.75], ["Se", "8g", 0.2432, 0.2471, 0.1247]], "relaxed_in": "rVV10", "starting_structure": "a calculated one from the Open Quantum Materials Database", "before_relaxation": {"space_group": "I-4", "cell": {"a": 5.679, "c": 11.235}, "sites": [["Cu", "2a", 0, 0, 0], ["Cu", "2c", 0, 0.5, 0.25], ["Zn", "2b", 0, 0, 0.5], ["Ge", "2d", 0, 0.5, 0.75], ["Se", "8g", 0.2434, 0.2463, 0.1252]]}}, "values": {"volume_Å3_per_atom": 23.09, "density_g_per_cm3": 5.22, "formation_energy_eV_per_atom": -0.334, "band_gap_eV": 0.0, "magnetic_order": "none"}, "notes_on_the_results": {"notes": ["Relaxed Cu₂ZnGeSe₄: space group I-4, 8 atoms in the primitive cell, 23.09 Å³ per atom, 5.22 g/cm³", "Neighbours: Cu1 has 4 Se at 2.43 Å [CuSe₄ tetrahedron]. Cu2 has 4 Se at 2.46 Å [CuSe₄ tetrahedron]. Zn has 4 Se at 2.50 Å [ZnSe₄ tetrahedron]. Ge has 4 Se at 2.48 Å [GeSe₄ tetrahedron]. Se has 2 Cu at 2.43 and 2.46 Å, 1 Ge at 2.48 Å and 1 Zn at 2.50 Å.", "Formation energy: −0.334 eV per atom, from fcc Cu (space group Fm-3m), hcp Zn (space group P6_3/mmc), Ge (space group Fd-3m) and trigonal Se (space group P3_121).", "Magnetism: no moments. No lower state came from starting with parallel spins.", "Band gap (rVV10): none, or under 0.05 eV, as the valence and conduction bands touch or nearly do. They are at most 0.01 eV apart, and the search goes no further. The density of states at the Fermi level, averaged over about 0.1 eV, is under 0.02 per eV per atom."]}, "run_times": {"this_calculation": ["The learned potential PET-MAD, first guess at the structure, which DFT may not use (8 atoms): 13 s on 4 vCPUs (AMD EPYC).", "VASP, rVV10 single point, 4 runs (8 atoms): from 32 s (32 k-points, spin-polarised, light settings) to 79 s (128 k-points, spin-polarised, light settings) on 16 vCPUs, summing to 3.6 min.", "The learned potential PET-OMat, finite-difference Hessian to precondition DFT's relaxation (8 atoms): 11 s on 4 vCPUs (Intel Xeon).", "VASP, rVV10 relaxation (8 atoms, 128 k-points, 3 steps): 3.1 min on 16 vCPUs (AMD EPYC).", "VASP, rVV10 single point with band energies (8 atoms, 245 k-points, bands at 432 k-points): 5.2 min on 16 vCPUs (AMD EPYC).", "Together these used 3.2 vCPU-hours."]}}